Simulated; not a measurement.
{"formula": "BaTb2S4", "space_group": "Pnma", "property": "point defect", "of": {"defect": "La on Ba's site"}, "method": {"name": "r²SCAN+rVV10 supercell at one k-point, searched from several starting structures in PBEsol, corrected for its size, and set against HSE06's band edges", "program": "VASP 6.6.1, with our DFT code for the band edges and the permittivity, and pydefect 0.10.1 for the correction"}, "notes": ["Charges from +1 to −1 were calculated, in a supercell of 84 atoms whose images lie 12.1 Å apart. There, at one mean-value k-point, away from Γ, VASP relaxed ten defect structures with PBEsol, and then, with r²SCAN+rVV10, the best at each charge that the defect held. A relaxation stops, often at its first step in the second functional, once it is predicted to gain under 4 meV more in the first or 8 meV in the second, and that gain is counted. One that runs out of steps may have up to 50 meV left. The size correction (after Kumagai and Oba) uses a static permittivity of 13.7 to 15.5 by axis.", "The remaining notes are on the crystal's structure and ground state.", "Tb is calculated as trivalent, with its 4f electrons held in the core, so their moment and levels are left out. Its PAW file is pslibrary's, regenerated with an added f projector that was set by agreement with VASP.", "The gap in r²SCAN+rVV10 is usually too narrow, but the 4f levels that are left out, above all Pr's and Tb's, can really lie inside a wide gap, and make the real one narrower still."], "caution": "Some of these results are doubtful; see the notes after them.", "values": {"host_band_gap_eV": 2.58, "stable_charges": [1, 0], "transition_levels": [{"charges": "+1/0", "above_valence_band_eV": 2.55, "below_conduction_band_eV": 0.03, "kind": "shallow donor"}], "formation_energy_with_fermi_level_at_valence_band_top_eV": {"+1": -2.22, "0": 0.33}, "formation_energy_with_fermi_level_in_mid_gap_eV": -0.93, "growth_for_these_energies": {"favours_the_defect": "most", "chemical_potentials_from_elements_at_0_K_eV": {"La": -2.07, "Ba": -2.22}, "in_equilibrium_with": ["solid Tb₇S₈ (structure by analogy)", "solid Tb₅S₆ from OQMD", "solid La₁₀Tb₉S₂₇ (structure by analogy)"]}}, "structure": {"cell": {"a": 12.22, "b": 4.044, "c": 14.525}, "sites": [["Ba", "4c", 0.2432, 0.25, 0.1614], ["Tb", "4c", 0.0697, 0.25, 0.392], ["Tb", "4c", 0.0781, 0.25, 0.8979], ["S", "4c", 0.0808, 0.25, 0.5781], ["S", "4c", 0.2916, 0.25, 0.8345], ["S", "4c", 0.3737, 0.25, 0.5229], ["S", "4c", 0.4791, 0.25, 0.2827]], "relaxed_in": "r²SCAN+rVV10", "starting_structure": "a calculated one from the Materials Project"}, "ground_state": {"method": "r²SCAN+rVV10", "program": "our DFT code", "energy_above_hull_meV_per_atom": 0, "magnetic_order_without_4f_moments": "none"}, "notes_on_the_results": {"notes": ["Aligned by the mean electrostatic potential, HSE06's valence-band top lies 0.36 eV below r²SCAN+rVV10's, and its conduction-band bottom 0.18 eV above r²SCAN+rVV10's, whose gap is 2.04 eV with the supercell's settings. The 4f electrons of Tb are held in the core, so any band edge, level or trapping that they would bring is left out. Unless it is said below, a deep level stays put while those edges move, so its depth changes by that edge's shift.", "The level (+1/0) is shallow: no deeper state of its electron was found by a search that began in PBEsol, and a hydrogen-like model with a calculated band mass of 0.49 free-electron masses binds it by roughly 0.032 eV.", "At a charge of +1, it has 8 S at 3.06 to 3.22 Å, where Ba had 8 S at 3.19 to 3.38 Å.", "Where La has a partly filled d or f shell, its levels are less sure, since r²SCAN misplaces such a shell. At a charge of −1 the extra electrons spread widely from each of the search's usual starting structures that settled in PBEsol, whose conduction band lies too low. So four distorted starting structures were relaxed again at a k-point where that band lies 0.69 eV higher. None gave a settled structure with those electrons localised in the gap. A DX centre isn't ruled out.", "With the Fermi level less than 2.22 eV above the valence-band top its energy is below zero, so it would form until it had pushed the Fermi level back.", "Only the nearest neighbours are listed, so longer bonds may be left out. HSE06 often makes so wide a gap too narrow, by a few tenths of an eV or, in the widest, by over 2 eV, so levels may lie further from one edge or both than is given, and one just inside the true gap may be missed. The edges' error also passes into the formation energies of charged states, and of those with a shallow or localised carrier."], "on_the_method": {"known_error": "Twenty donors' levels were 0.15 eV from measured ones on average, but the seven deeper than 0.1 eV were 0.4 off and the worst 1.4; formation energies were 0.5 eV off for Schottky and Frenkel pairs, nearly all in halides, and a like calculation of neutral oxygen vacancies was 0.8 eV off."}}, "run_times": {"this_property": ["Our DFT code, r²SCAN single point (28 atoms, 12 k-points): 29 s on 4 vCPUs (Intel Xeon).", "Our DFT code, r²SCAN single point (28 atoms, 81 k-points): 12 s on 16 vCPUs (Intel Xeon).", "Our DFT code, r²SCAN single point with band energies (28 atoms, 12 k-points, bands at 45 k-points): 22 s on 16 vCPUs (Intel Xeon).", "Our DFT code, r²SCAN single point with band energies, 2 runs (28 atoms, bands at 4 k-points): 35 s (24 k-points) and 40 s (12 k-points) on 4 vCPUs (Intel Xeon).", "Our DFT code, HSE06 single point (28 atoms, 12 k-points): 2.6 min on 32 vCPUs (Intel Xeon).", "Our DFT code, r²SCAN DFPT Γ-point phonons, permittivity and Born charges with their ground state (28 atoms, 24 k-points, 160-point k-mesh for the field's response in a reduced basis): 34 min on 16 vCPUs (Intel Xeon).", "pydefect, finite-size charge corrections, 10 runs: 2 to 3 s each on 4 vCPUs (AMD EPYC), summing to 24 s.", "Its runs, timed or not, include those on the perfect crystal, and any on an element, but not those behind its hull of competing phases."]}}